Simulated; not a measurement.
{"formula": "Zr2Mo", "space_group": "C2/m", "property": "magnetic moments under pressure", "method": {"name": "r²SCAN, from cells of slightly less and more volume with the shape and atoms relaxed, at 0 K", "program": "dft", "known_error": "In our tests of r²SCAN on three strongly magnetic metals, the net moment's fall with pressure was within 12% of the measured one in two of them, but three times too small in YFe₂, and in 29 crystals whose d ln m/d ln V was 1 or more, another meta-GGA found no magnetic order in half, and typically differed by a factor of two in the rest."}, "caution": "Some of these results are doubtful; see the notes after them.", "structure": {"cell": {"a": 4.792, "b": 4.804, "c": 5.762, "beta": 112.27}, "sites": [["Zr", "4i", 0.3457, 0, 0.7066], ["Mo", "2a", 0, 0, 0]], "relaxed_in": "r²SCAN", "starting_structure": "a calculated one from the Alexandria database"}, "values": {"log_moment_slope_with_log_volume": null, "hydrostatic_bulk_modulus_GPa": null}, "ground_state": {"method": "r²SCAN", "program": "dft", "energy_above_hull_meV_per_atom": 101, "magnetic_order": "ferromagnetic"}, "notes_on_the_results": {"notes": ["Under pressure the cell's shape doesn't follow smoothly, so the numbers that follow may be far off, and don't count as results. With 2% less and more volume (steps of 0.02 in ln V), and the shape and atoms relaxed, in the same magnetic order, the pressure changes by +2.16 and −2.05 GPa, which is a bulk modulus of 105 GPa. Each 1% of volume changes a by 0.21%, b by 0.25% and c by 0.51%, and the angles too. The integral of the spin density's size, which is 0.32 μB per atom, changes by −7.40% when squeezed and by +5.82% when stretched, so d ln m/d ln V is 3.30. The net moment changes by −0.027 and −0.003 μB per formula unit.", "The remaining notes are on the crystal's structure and ground state.", "DFT often gives a metal weak moments that the real one lacks, so this one's may not be real."]}, "run_times": {"this_property": ["r²SCAN relaxation in a fixed cell, 9 runs (3 atoms, 3,872 k-points, spin-polarised): from 19 s (2 steps) to 53 s (3 steps) on 16 vCPUs, summing to 4.2 min."]}}